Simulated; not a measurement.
{"property": "core-level binding energies and their shifts (XPS)", "surface": "α-cristobalite SiO₂(101) with 4.9 single silanols per nm²", "species": "What this step leaves on the surface.", "step": "Oxidant's insertion, on α-cristobalite SiO₂(101) with 4.9 single silanols per nm²: first SiH(NMe₂)₃ binds at O–H and loses NMe₂ as HNMe₂; and in this step O₃ enters a C–H bond of the grafted group's NMe₂", "equation": "O–SiH(NMe₂)₂* + O₃ → O–SiH(NMe₂)(NMeCH₂–OOOH)*", "notation": "A star marks what is bound to the surface. The atoms before a grafted atom count the surface's hydrogens that its ligands have taken, and it may be bonded to more. NMe₂ is dimethylamido.", "molecules": ["SiH(NMe₂)₃, tris(dimethylamino)silane (3DMAS)", "O₃, ozone"], "structure_from": "r²SCAN+rVV10 in our DFT code relaxed it, after a search with a learned potential. In that functional the step's energy is -2.58 eV, where a negative one is downhill. That doesn't show that the step occurs, and the product may have lower forms.", "series": ["Core levels after a step on α-cristobalite SiO₂(101) with 4.9 single silanols per nm²: first a precursor of Si binds at O–H and loses NMe₂ as HNMe₂; and in this step O₃ enters a C–H bond of the grafted group's NMe₂, changing the rest of the precursor"], "slab": "The slab was cut from the bulk crystal, with two sheets of tetrahedra. Its lowest layers are held at the bulk's places, and their cut bonds are capped with H. Its top was annealed with the learned potential PET-MAD-S 1.6, and r²SCAN+rVV10 then chose among several forms. Here its cell has 67 O, 33 Si, 28 H, 4 C and 2 N in all, on 1.63 nm², which makes 0.61 of the added species per nm².", "definition": "A binding energy is the energy that takes one electron out of that atom's core shell, with the other electrons relaxed and the nuclei held, as in the main line of an X-ray photoelectron spectrum (XPS). It counts from the clean face's vacuum level, with the substrate's own lines held where they are on the clean face, as spectra are aligned in practice. A measured spectrum counts from the sample's Fermi level, and so lies several eV lower, so it's the distances between the lines here, the substrate's included, that compare with one. A shift is this line less the other, so that a positive one is a higher binding energy. Its initial-state part is the change in the depth of the shell's Kohn–Sham level without a hole, and its final-state part is the rest, which is negative where the hole is better screened. Satellites, multiplets and vibrations are left out.", "method": "Plane-wave PAW DFT in VASP 6.6.1, in r²SCAN, HSE06 and PBEsol, all on that one structure, with a cutoff of 450 eV, real-space projectors, Gaussian smearing of 0.05 eV, the Γ point, and the Coulomb kernel cut off across the vacuum. The PAW files are O, Si_GW, H, C and N_GW. Each energy is the difference of two self-consistent total energies, with and without the hole (ΔSCF). The hole is spherical and has no spin, and the rest of the core is frozen. The runs have no spin. The electron leaves the slab. Our own classical correction turns the thin slab, with a hole in every cell, into a thick solid with one hole. It treats the hole as a charge in a layered dielectric (after Komsa and Pasquarello, Phys. Rev. Lett. 110, 095505, 2013), whose permittivity is the slab's own answer to a field in r²SCAN. With a hole the bands' fillings are held, with few or no empty bands, so VASP's warnings of too few bands and of their order are expected. The energy is minimised until a step gains under 3 meV, or for at most 16 steps (twice, if those still gain over 30), in PBEsol from the ground state's orbitals, and then in each other functional from the last one's. That aims at the state which grows out of the ground state, though where the hole pulls an empty level down, electrons can drift into it. Charges are Bader's, from critic2, and count the hole's own. They're only a rough guide to a shift, since a hole makes its atom's basin swell, and the border between two atoms of one element moves easily. So a species' gain of Bader electrons overstates what the hole draws from the slab, most of all where its atom is bonded to the surface. A bond here is a distance within about 0.4 Å of the sum of two covalent radii. For H that is 0.3 Å, so a line's fragment may be named without an H that bridges to the surface.", "scale": "The calculation gives only differences, so each functional is made to match one measured line of each element, which no shift depends on: Si 2p3/2 at 107.1 eV in SiH4 gas (our estimate from the 107.3 eV that Ozaki et al., 2016 give for Si 2p, which we take for the doublet's centre); O 1s at 539.9 eV in H2O gas (as given by Ozaki et al., 2016); N 1s at 405.52 eV in NH3 gas (as given by Jana and Herbert, 2023); C 1s at 290.84 eV in CH4 gas (as given by Wang and Chong, 2025).", "known_errors": "Our lab check was on OH, water and small molecules on oxides, half of them on TiO₂. r²SCAN missed 14 measured shifts between two lines of one element in one sample by 0.30 eV on average, or 11% of their mean size (HSE06 by 0.31 eV and PBEsol by 0.29 eV), and by 1.1 at most, and had the right sign in 14 of the 14 of 0.2 eV or more. It missed 4 distances between lines of unlike elements by 0.34 eV on average, or 0.16% (HSE06 by 0.26 eV and PBEsol by 0.53 eV), and by 0.5 at most. That met our own marks. It had no case like this one, with such a species on this sort of substrate, so these values' errors may be larger. On the molecules by which we chose the PAW files, r²SCAN's shifts differed on average from those of all-electron PySCF, whose whole core relaxes, by 0.18 eV for Si (7%; 6 molecules; 0.11 eV in the final-state part alone), 0.03 eV for O (2%; 8 molecules; 0.05 eV in the final-state part alone), 0.04 eV for N (1%; 8 molecules; 0.02 eV in the final-state part alone) and 0.05 eV for C (1%; 10 molecules; 0.03 eV in the final-state part alone). In tests on a few insulators and semiconductors, a line moved by 0.03 eV on average and 0.16 at most with the holes twice as far apart, at the same coverage (21 holes, in PBEsol); by 0.03 eV on average and 0.10 at most with a thicker slab (9 holes, in PBEsol); by 0.01 eV on average and 0.08 at most with a finer k-mesh (15 holes, in PBEsol); by 0.03 eV on average and 0.13 at most with a cutoff of 600 eV and exact projectors (9 holes, in r²SCAN). Between our thin slabs of one compound, the distance of the substrate's own lines from each other varies by up to about 0.4 eV (0.7 in SrTiO₃). No shift of a surface species from a free molecule was checked against measurements, and such a one also has the error of the face's vacuum level. The lines are for this coverage, and include the field of the species in the other cells. In three PBEsol tests outside metals, a quarter of the coverage moved a line by 0.14 to 0.37 eV, or 14 to 27% of the species' change to the vacuum level. A line also depends on its structure: bonds 0.02 Å shorter moved one molecule's Hf 4f by 0.22 eV.", "substrate": {"about": "Its own lines are of a hole on one atom near the clean slab's middle, which is only 4 Å under its outermost atoms, moved by their initial-state shifts to the mean of that element's atoms there.", "binding_energy_eV": {"Si 2p3/2": {"r²SCAN": 108.64, "HSE06": 108.69, "PBEsol": 108.4}, "O 1s": {"r²SCAN": 537.97, "HSE06": 537.95, "PBEsol": 537.94}}, "electronic_permittivity_in_the_slab's_middle_in_r²SCAN": 2.2, "change_of_the_vacuum_level_from_the_clean_face's_in_r²SCAN_eV": -0.54}, "lines": [{"line": "Si 2p3/2", "atom": "Si1", "which_is": "Si in C4H13N2O3Si, bonded to H and 2 N, and to O of the surface", "atoms_like_it_with_itself": 1, "bond_lengths_ang": {"H": [1.48], "N": [1.72, 1.75], "surface O": [1.63]}, "height_over_the_clean_face's_outermost_heavy_atom_ang": 1.6, "binding_energy_eV": {"r²SCAN": 107.45, "HSE06": 107.5, "PBEsol": 107.32}, "shifts": [{"from": "the substrate's own line", "eV": {"r²SCAN": -1.19, "HSE06": -1.19, "PBEsol": -1.08}, "initial-state_part_in_r²SCAN_eV": -0.89, "final-state_part_in_r²SCAN_eV": -0.3}, {"from": "free SiH(NMe2)3's Si bonded to H and 3 N", "eV": {"r²SCAN": 1.29, "HSE06": 1.29, "PBEsol": 1.24}, "initial-state_part_in_r²SCAN_eV": 1.75, "final-state_part_in_r²SCAN_eV": -0.46}], "in_r²SCAN": {"bader_charge_without_and_with_the_hole_e": [3.01, 2.84], "species'_gain_of_bader_electrons_with_the_hole": 0.22, "correction_for_the_hole's_images_already_included_eV": 2.22}}, {"line": "O 1s", "atom": "O2", "which_is": "O in C4H13N2O3Si, bonded to H and O", "atoms_like_it_with_itself": 1, "bond_lengths_ang": {"H": [0.99], "O": [1.43]}, "hydrogen_bonds": ["accepted from O, 1.90 Å from the H", "donated to O, 1.78 Å from the H"], "height_over_the_clean_face's_outermost_heavy_atom_ang": 1.2, "doubt": "Its energy was slow to settle, probably as electrons drifted into a level that the hole pulls down. So every functional's value may include some or all of that transfer, and a measured line may be split, or lie higher. ", "binding_energy_eV": {"r²SCAN": 539.39, "HSE06": 539.58, "PBEsol": 539.32}, "shifts": [{"from": "the substrate's own line", "eV": {"r²SCAN": 1.42, "HSE06": 1.62, "PBEsol": 1.38}, "initial-state_part_in_r²SCAN_eV": 1.78, "final-state_part_in_r²SCAN_eV": -0.36}, {"from": "free O3's O bonded to O", "eV": {"r²SCAN": -2.36, "HSE06": -2.18, "PBEsol": -2.45}, "initial-state_part_in_r²SCAN_eV": -0.8, "final-state_part_in_r²SCAN_eV": -1.56}], "in_r²SCAN": {"bader_charge_without_and_with_the_hole_e": [-0.66, -0.42], "species'_gain_of_bader_electrons_with_the_hole": 0.11, "correction_for_the_hole's_images_already_included_eV": 2.19}}, {"line": "N 1s", "atom": "N3", "which_is": "N in C4H13N2O3Si, bonded to 2 C and Si", "atoms_like_it_with_itself": 2, "bond_lengths_ang": {"C": [1.42, 1.47], "Si": [1.72]}, "height_over_the_clean_face's_outermost_heavy_atom_ang": 1.9, "binding_energy_eV": {"r²SCAN": 404.62, "HSE06": 404.65, "PBEsol": 404.73}, "shifts": [{"from": "free SiH(NMe2)3's N bonded to 2 C and Si", "eV": {"r²SCAN": 0.88, "HSE06": 0.86, "PBEsol": 0.82}, "initial-state_part_in_r²SCAN_eV": 1.51, "final-state_part_in_r²SCAN_eV": -0.63}], "in_r²SCAN": {"bader_charge_without_and_with_the_hole_e": [-1.57, -1.34], "species'_gain_of_bader_electrons_with_the_hole": 0.09, "correction_for_the_hole's_images_already_included_eV": 2.24}}, {"line": "C 1s", "atom": "C4", "which_is": "C in C4H13N2O3Si, bonded to 3 H and N", "atoms_like_it_with_itself": 3, "bond_lengths_ang": {"H": [1.09, 1.09, 1.1], "N": [1.48]}, "height_over_the_clean_face's_outermost_heavy_atom_ang": 1.8, "binding_energy_eV": {"r²SCAN": 291.39, "HSE06": 291.42, "PBEsol": 291.34}, "shifts": [{"from": "free SiH(NMe2)3's C bonded to 3 H and N", "eV": {"r²SCAN": 0.26, "HSE06": 0.28, "PBEsol": 0.23}, "initial-state_part_in_r²SCAN_eV": 0.87, "final-state_part_in_r²SCAN_eV": -0.61}], "in_r²SCAN": {"bader_charge_without_and_with_the_hole_e": [0.32, -0.77], "species'_gain_of_bader_electrons_with_the_hole": 0.07, "range_of_the_like_atoms'_initial-state_shifts_from_this_one_eV": [-0.02, 0.11], "correction_for_the_hole's_images_already_included_eV": 2.24}}, {"line": "O 1s", "atom": "O5", "which_is": "O in C4H13N2O3Si, bonded to O and C", "atoms_like_it_with_itself": 1, "bond_lengths_ang": {"O": [1.45], "C": [1.46]}, "height_over_the_clean_face's_outermost_heavy_atom_ang": 1.6, "doubt": "Its energy was slow to settle, probably as electrons drifted into a level that the hole pulls down. So every functional's value may include some or all of that transfer, and a measured line may be split, or lie higher. ", "binding_energy_eV": {"r²SCAN": 538.9, "HSE06": 539.08, "PBEsol": 538.9}, "shifts": [{"from": "the substrate's own line", "eV": {"r²SCAN": 0.93, "HSE06": 1.12, "PBEsol": 0.96}, "initial-state_part_in_r²SCAN_eV": 1.51, "final-state_part_in_r²SCAN_eV": -0.58}, {"from": "free O3's O bonded to O", "eV": {"r²SCAN": -2.85, "HSE06": -2.68, "PBEsol": -2.87}, "initial-state_part_in_r²SCAN_eV": -1.07, "final-state_part_in_r²SCAN_eV": -1.78}], "in_r²SCAN": {"bader_charge_without_and_with_the_hole_e": [-0.55, -0.31], "species'_gain_of_bader_electrons_with_the_hole": 0.09, "correction_for_the_hole's_images_already_included_eV": 2.23}}, {"line": "O 1s", "atom": "O6", "which_is": "O in C4H13N2O3Si, bonded to 2 O", "atoms_like_it_with_itself": 1, "bond_lengths_ang": {"O": [1.43, 1.45]}, "height_over_the_clean_face's_outermost_heavy_atom_ang": 2.1, "doubt": "Its energy was slow to settle, probably as electrons drifted into a level that the hole pulls down. So every functional's value may include some or all of that transfer, and a measured line may be split, or lie higher. ", "binding_energy_eV": {"r²SCAN": 540.49, "HSE06": 540.73, "PBEsol": 540.49}, "shifts": [{"from": "the substrate's own line", "eV": {"r²SCAN": 2.52, "HSE06": 2.78, "PBEsol": 2.55}, "initial-state_part_in_r²SCAN_eV": 3.07, "final-state_part_in_r²SCAN_eV": -0.55}, {"from": "free O3's O bonded to 2 O", "eV": {"r²SCAN": -6.81, "HSE06": -6.79, "PBEsol": -6.76}, "initial-state_part_in_r²SCAN_eV": -4.53, "final-state_part_in_r²SCAN_eV": -2.28}], "in_r²SCAN": {"bader_charge_without_and_with_the_hole_e": [-0.06, 0.02], "species'_gain_of_bader_electrons_with_the_hole": 0.11, "correction_for_the_hole's_images_already_included_eV": 2.22}}, {"line": "C 1s", "atom": "C7", "which_is": "C in C4H13N2O3Si, bonded to 2 H, N and O", "atoms_like_it_with_itself": 1, "bond_lengths_ang": {"H": [1.09, 1.09], "N": [1.42], "O": [1.46]}, "height_over_the_clean_face's_outermost_heavy_atom_ang": 2.6, "binding_energy_eV": {"r²SCAN": 292.95, "HSE06": 293.08, "PBEsol": 292.85}, "shifts": [{"from": "free SiH(NMe2)3's C bonded to 3 H and N", "eV": {"r²SCAN": 1.82, "HSE06": 1.94, "PBEsol": 1.74}, "initial-state_part_in_r²SCAN_eV": 2.52, "final-state_part_in_r²SCAN_eV": -0.7}], "in_r²SCAN": {"bader_charge_without_and_with_the_hole_e": [0.87, -0.27], "species'_gain_of_bader_electrons_with_the_hole": 0.08, "correction_for_the_hole's_images_already_included_eV": 2.28}}, {"line": "O 1s", "atom": "O8", "which_is": "surface O bonded to Si, and to Si of the species", "atoms_like_it_with_itself": 1, "bond_lengths_ang": {"Si": [1.61], "species Si": [1.63]}, "height_over_the_clean_face's_outermost_heavy_atom_ang": 0.0, "binding_energy_eV": {"r²SCAN": 537.78, "HSE06": 537.73, "PBEsol": 537.77}, "shifts": [{"from": "the substrate's own line", "eV": {"r²SCAN": -0.2, "HSE06": -0.22, "PBEsol": -0.17}, "initial-state_part_in_r²SCAN_eV": -0.1, "final-state_part_in_r²SCAN_eV": -0.1}], "in_r²SCAN": {"bader_charge_without_and_with_the_hole_e": [-1.63, -0.91], "correction_for_the_hole's_images_already_included_eV": 2.1}}], "agreement_of_the_functionals": {"shifts_whose_sign_they_agree_on": 12, "shifts_whose_sign_they_disagree_on": 0, "their_mean_span": "0.15 eV, or 8% of the shifts' mean size"}, "clean_face's_top_atoms'_binding_energies_in_r²SCAN_eV": ["O bonded to H and Si, 0.3 Å deep: 538.52", "Si bonded to 4 O, 1.4 Å deep: 108.74", "O bonded to 2 Si, 1.3 Å deep: 538.13", "Si bonded to 4 O, 1.8 Å deep: 108.64", "O bonded to 2 Si, 1.9 Å deep: 538.04", "Si bonded to 4 O, 2.3 Å deep: 108.73", "O bonded to 2 Si, 2.9 Å deep: 537.98", "Si bonded to 4 O, 2.9 Å deep: 108.63"], "structure": {"about": "In Å, with z along the outward normal. The atoms with lines are numbered, and the rest of the species and the slab's nearest atoms follow.", "cell_ang": [[12.857, 0.0, 0.0], [-2.052, 12.692, 0.0], [0.0, 0.0, 22.0]], "atoms": ["Si1 0.00 0.00 0.00", "O2 3.85 3.83 -0.40", "N3 0.22 1.67 0.37", "C4 -1.79 -1.97 0.22", "O5 2.48 2.03 0.03", "O6 3.60 2.79 0.55", "C7 1.41 2.09 1.02", "O8 0.35 -0.37 -1.55", "H 0.90 -0.76 0.89", "N -1.66 -0.50 0.17", "C -2.51 0.14 1.18", "H -1.16 -2.43 -0.54", "H -2.82 -2.26 0.03", "H -1.50 -2.37 1.21", "H -3.55 -0.12 0.99", "H -2.41 1.22 1.12", "H -2.26 -0.18 2.20", "C -0.42 2.70 -0.45", "H 4.50 3.38 -1.00", "H 1.66 1.43 1.85", "H 1.33 3.13 1.36", "H 0.23 3.05 -1.25", "H -1.33 2.31 -0.90", "H -0.70 3.55 0.18", "Si 0.46 0.34 -2.99", "H -2.59 -0.41 -1.28", "O 5.81 2.54 -1.86", "H 2.56 4.96 -1.20", "H 6.69 2.77 -1.53", "H 4.91 5.82 -1.10", "O -3.63 2.66 -1.61", "H -3.58 1.69 -1.68", "O 0.56 -3.87 -1.81", "O 1.68 1.39 -2.94", "O 0.65 -0.80 -4.11", "O -0.91 1.14 -3.32", "O -3.32 -0.36 -1.97", "O 2.24 5.62 -1.84", "O 0.48 4.62 -3.66", "O -2.01 4.43 -2.88", "O 2.90 3.70 -3.52", "O 5.76 6.11 -1.43", "Si 5.74 1.90 -3.37", "H 1.46 -3.68 -1.51", "Si -3.30 3.46 -2.99", "O -2.53 -2.59 -3.34", "O 4.21 1.49 -3.66", "Si 2.01 5.04 -3.35"]}, "run_times": ["the ground state of a slab in VASP, in PBEsol and then r²SCAN and then HSE06, with its answer to a field (134 atoms): 1,194 s on 16 vCPUs (Intel Xeon).", "a core hole of a slab in VASP, in PBEsol and then r²SCAN and then HSE06, 8 runs (134 atoms): 724 to 1,066 s each on 16 vCPUs (AMD EPYC, Intel Xeon)."]}